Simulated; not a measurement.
{"formula": "Er2Mo2C3", "space_group": "C2/m", "property": "surface energy and work function", "of": {"face": "(1 0 0)", "termination": "half a plane of C, with Er at 1.19 Å beneath it as cut"}, "method": {"name": "r²SCAN on a slab", "program": "our DFT code", "known_error": "In our r²SCAN tests, work functions were 0.2 eV too low on average and up to 0.7 (37 faces of 16 crystals), and five elements' mean surface energies within 21% of measurement; compounds' are untested."}, "notes": ["The surface stress is rough: in our test on one face of a metal, it went from 0.8 to 1.9 N/m with the mesh and the thickness.", "The cut leaves half of one plane on each side, and a face that ends in a whole plane can have very different values.", "The cut breaks 21.3 Er–Mo (3.33 Å), 10.7 Er–C (2.51 Å), 5.3 Er–Er (3.63 Å) and 5.3 Mo–C (2.05 Å) bonds per nm², for the two new faces together.", "The slab is bare and stoichiometric. A learned potential (PET-OMat) chose its cut and starting positions, from which r²SCAN relaxed it. A reconstruction may have been missed, and no other thickness was tried.", "The remaining notes are on the crystal's structure and ground state.", "Er is calculated as trivalent, with its 4f electrons held in the core, so their moment and levels are left out. Its PAW file is pslibrary's, regenerated with an added f projector that was set by agreement with VASP."], "caution": "The crystal's structure or ground state is in some doubt; see the notes after the results.", "structure": {"cell": {"a": 11.602, "b": 3.315, "c": 5.666, "beta": 111.92}, "sites": [["Er", "4i", 0.3894, 0, 0.1738], ["Mo", "4i", 0.1566, 0, 0.3265], ["C", "2a", 0, 0, 0], ["C", "4i", 0.2481, 0, 0.735]], "relaxed_in": "r²SCAN", "starting_structure": "a measured one from the Crystallography Open Database", "slab": {"atoms": 42, "thickness_A": 16.1, "surface_cell": {"a": 3.31, "b": 11.33, "gamma": 90.0}}}, "values": {"surface_energy_J_per_m2": 2.46, "work_function_eV": 4.44, "tensile_surface_stress_averaged_over_directions_N_per_m": 0.0, "outer_atoms_move_out_from_slab_middle_A": {"C": -0.26}}, "ground_state": {"method": "r²SCAN", "program": "our DFT code", "energy_above_hull_meV_per_atom": 0, "magnetic_order_without_4f_moments": "none"}, "notes_on_the_results": {"notes": ["Another cut of this face gives 2.51 J/m², as the mean of its two sides.", "The remaining notes are on the crystal's structure and ground state.", "Learned potentials relaxed some other structures of this formula and put them higher, and DFT didn't calculate them, so one may still be lower."]}, "run_times": {"this_property": ["The learned potential PET-OMat, first guess at the structure, which DFT may not use (7 atoms): 6 s on 4 vCPUs (Intel Xeon).", "The learned potential PET-OMat, screening and relaxations of candidate slabs, 3 runs (at most 112 atoms): from 31 s (1 face) to 4.5 min (15 faces) on 16 vCPUs (AMD EPYC), summing to 5.9 min.", "Our DFT code, r²SCAN relaxation in a fixed cell, 4 runs (cell with vacuum): from 31 s (21 atoms, 66 k-points, 6 steps) to 67 s (42 atoms, 44 k-points, 8 steps) on 16 vCPUs (AMD EPYC), summing to 3.2 min.", "Our DFT code, r²SCAN single point, 8 runs: from 21 s (7 atoms, 2,210 k-points) to 59 s (35 atoms, 81 k-points, cell with vacuum) on 16 vCPUs (AMD EPYC), summing to 4.6 min.", "Together these used 3.7 vCPU-hours.", "These runs were for 4 cuts of its faces together."]}}